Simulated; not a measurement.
{"formula": "MgInSb", "space_group": "Pnma", "property": "orbital make-up of the electronic states", "method": {"name": "r²SCAN+rVV10, with Löwdin's projections of the states", "program": "our DFT code", "known_error": "In our tests on 61 crystals, our DFT code and VASP agreed within 0.05 eV on a centre and 1 point on a share nine times in ten, but another choice of orbitals often changes a share by 10 to 60% of itself, and typically moves a centre by 0.1 eV, or by 0.3 for an early metal's d and 0.7 for a metal's p."}, "notes": ["Our DFT code projects the states on free atoms' orbitals, made orthogonal by Löwdin's method, and our own script averages over energy, so counts and shares are approximate.", "A shell's centre is the mean energy of the middle 80% of its filled states, over all its element's atoms, and its marks are the means around their 10% and 90% points. Its count includes its share of the bonds, so a formally empty shell has one too.", "Energies are from the valence-band top, and states are counted down to −17 eV. A shell may have gaps between its marks, so its centre is a mean and needn't be a level. Weight in a distant band can pull a mark far out, and the centre too.", "The shares of the highest filled and the lowest empty state are means over any states that are degenerate with them. Those within 0.3 eV can differ, since a flatter band nearby can outweigh that state.", "The rest of the states lies in shells that aren't named, such as most elements' outer s, or in no orbital, as between the atoms. Most metals' empty p shells aren't projected on, so their neighbours' counts and shares take in part of that weight.", "These states are calculated without spin–orbit coupling, which would split In 5p and Sb 5p."], "caution": "The crystal's structure or ground state is in some doubt; see the notes after the results.", "structure": {"cell": {"a": 9.258, "b": 4.748, "c": 7.586}, "sites": [["Mg", "4c", 0.1295, 0.25, 0.0726], ["In", "4c", 0.0554, 0.25, 0.6145], ["Sb", "4c", 0.3204, 0.25, 0.3654]], "relaxed_in": "r²SCAN+rVV10", "starting_structure": "a calculated one from the Alexandria database"}, "values": {"filled_shells": {"In 5s": {"electrons_per_atom": 1.6, "centre_eV": -4.45, "lower_mark_eV": -7.6, "upper_mark_eV": -0.9}, "In 5p": {"electrons_per_atom": 1.7, "centre_eV": null, "lower_mark_eV": null, "upper_mark_eV": -1.0}, "Sb 5s": {"electrons_per_atom": 1.7, "centre_eV": -9.47, "lower_mark_eV": -10.3, "upper_mark_eV": -5.6}, "Sb 5p": {"electrons_per_atom": 4.3, "centre_eV": -2.63, "lower_mark_eV": -5.2, "upper_mark_eV": -1.0}}, "shares_within_0.3_eV_of_the_valence_band_top_percent": {"Sb 5p": 40, "In 5s": 26, "In 5p": 22, "Sb 5s": 1, "the rest": 10}, "shares_within_0.3_eV_of_the_conduction_band_bottom_percent": {"In 5p": 56, "Sb 5p": 9, "Sb 5s": 9, "In 5s": 8, "the rest": 19}, "shares_of_the_highest_filled_state_percent": {"In 5p": 33, "Sb 5p": 31, "In 5s": 26, "Sb 5s": 1, "the rest": 8}, "shares_of_the_lowest_empty_state_percent": {"In 5p": 56, "Sb 5s": 11, "In 5s": 9, "Sb 5p": 5, "the rest": 20}}, "ground_state": {"method": "r²SCAN+rVV10", "program": "our DFT code", "energy_above_hull_meV_per_atom": 65, "magnetic_order": "none"}, "notes_on_the_results": {"notes": ["Part of In 5p lies far down, among the s bands, which pull its lower mark down to −9.4 eV, and can pull its centre too, which comes out at −3.76 eV, so neither is given as a value.", "The remaining notes are on the crystal's structure and ground state.", "In r²SCAN+rVV10, a gap as narrow as this crystal's is often half the real one, or less."]}, "run_times": {"this_property": ["Our DFT code, r²SCAN+rVV10 single point with density of states (12 atoms, 96 k-points, 576-point k-mesh for the density of states): 34 s on 16 vCPUs (AMD EPYC)."]}}